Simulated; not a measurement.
{"material": "amorphous SiO₂/largely crystalline HfO₂ with an oxide layer of 75% Dy and 25% Cs", "family": "dipole layers between amorphous silica and largely crystalline hafnia", "design": {"dopant": "Dy", "codopant": "Cs", "share": 25}, "added_cations_1e14_per_cm2": {"Cs": 1.81, "Dy": 5.44}, "method": "Learned potentials made this structure. NEP89 quenched the two films, and PET-MAD relaxed them, and then, with every mass set to 25 u, melted the middle of the stack at 5000 K, held it at 3200 K for 4.5 ps, cooled it to 1400 K in 9 ps and then to 100 K, and relaxed it. r²SCAN in our DFT code at 500 eV (PAW, Γ point, dipole correction) then relaxed it for up to 12 steps, towards 0.12 eV/Å. Atoms tagged 0 stayed where the potentials put them, and those tagged 2 moved as one body. The undoped stacks' and crystalline oxides' values were calculated beforehand in our DFT code, with the same PAW files. A threshold shift is the vacuum step of a blank, which is the same stack with a layer of HfO₂, less this stack's. The learned potential is poor for open 4f shells, so it melted Y in place of Dy, and only the DFT relaxation tells the two apart. There Dy is trivalent, with its 4f electrons held in the core, so their levels are left out of the gap.", "check_against_measurements": "This method missed its check: for six elements, differences between mean shifts were 0.32 V off, where 0.25 was allowed and predicting no change gives 0.44. That supports a large change's direction, and not its size. The other quantities are unchecked. No measured shift was compared for Cs. Measured with Dy alone, in other stacks: about −0.25 V from a 1 nm cap, of which an unknown share reached the interface (Van Elshocht et al., Journal of Vacuum Science and Technology B 27, 209, 2009).", "limits": "There is no silicon channel, gate metal or fixed charge, and the layer was put at the interface by hand. The potentials have no explicit long-range electrostatics. PET-MAD's energies favour large dipoles more than r²SCAN's do, so it probably exaggerates differences between layers. The slab's free faces can set its gap. The melt's height is fixed by an assumed volume for each oxide, which the added thickness mostly repeats.", "note": "This is one small glass. Its step scatters from glass to glass by 0.6 to 1.2 V, depending on the layer, so only the mean of many is a prediction. A state's shares are as our DFT code divides it among the atoms, and another division would give other shares.", "caution": "Some of these results are doubtful; see the notes after them.", "zero_of_the_shifts": "The blank only adds HfO₂ to HfO₂, which should shift nothing, yet its vacuum step lies 0.26 ± 0.05 V from that of the stack with no layer, for an unknown cause. So the zero of these shifts is unsure by about that much, and those from the blank were mostly more negative than the measured ones.", "threshold_shift_of_all_cells_V": {"mean": -0.76, "standard_error": 0.079, "cells": 125, "mean_from_the_stack_with_no_layer": -0.489}, "r2SCAN": {"vacuum_step_hafnia_less_silica_eV": 0.134, "slab_gap_eV": 3.644, "highest_filled_state_shares": {"O": 0.95, "Si": 0.0, "Hf": 0.04, "Cs": 0.0, "Dy": 0.0}, "lowest_empty_state_shares": {"O": 0.6, "Si": 0.15, "Hf": 0.03, "Cs": 0.01, "Dy": 0.21}, "threshold_shift_V": -1.794, "largest_force_left_eV_per_angstrom": 0.076, "dopants": {"Cs": {"effective_coordination_number": 7.27, "oxygen_bond_angstrom": 3.205, "share_of_its_oxygens_on_Si": 0.56, "share_of_its_oxygens_on_Hf": 0.5}, "Dy": {"effective_coordination_number": 4.92, "oxygen_bond_angstrom": 2.232, "share_of_its_oxygens_on_Si": 0.38, "share_of_its_oxygens_on_Hf": 0.71}}, "Si_O_Si_bridges": 43, "oxygens_on_one_Si": 10, "O_O_bonds": 0}, "structure_from_the_learned_potentials": {"cell_angstrom": [10.5, 10.5, 30.0], "elements": "O O O O O O Si O O O O Si O Si O O O O O O Si Si O O O Si O O Si Si O O Si O O O Si Si O O O Si O Si O Si O O O O O Si Si Si O O Si Si O Si O Si O Si O O O Si O O O Si O Hf Hf O O Hf O Hf Hf O O Hf O O Hf O O O O O Hf Hf Hf O O O O O O Hf O Hf O O O Hf O Hf O Hf Hf Hf O O Hf O O O O O O Hf O O O O O O O O Hf O O O Hf Hf O O Hf Hf O O Cs Cs O O Dy Dy O O Dy O O O Dy O Dy O O Dy", "tags": "011100101001001010101011100101000010110010110100011001110010010011011101122211221122222221111111222122221222111221111121211112221121122121222111111111111111111111", "positions_angstrom": [[5.513, 0.102, 5.741], [9.894, 0.934, 10.283], [2.144, 9.5, 13.534], [6.349, 7.52, 10.532], [1.048, 9.253, 6.505], [4.401, 6.578, 8.629], [4.362, 3.564, 9.891], [0.268, 1.223, 5.7], [9.461, 2.757, 12.166], [9.171, 1.807, 7.686], [7.974, 6.078, 5.572], [4.719, 2.135, 12.522], [6.774, 4.021, 6.55], [9.333, 6.546, 8.314], [1.448, 2.392, 11.205], [2.059, 8.61, 8.818], [8.652, 8.797, 11.228], [5.366, 3.629, 8.632], [9.37, 6.644, 9.918], [2.837, 3.448, 9.192], [5.029, 7.713, 9.586], [8.251, 4.642, 6.35], [4.724, 4.873, 10.826], [7.14, 4.362, 12.067], [8.705, 7.037, 16.768], [6.03, 10.327, 8.755], [4.247, 4.987, 6.587], [6.542, 10.24, 10.335], [10.263, 1.562, 8.839], [2.268, 8.755, 10.388], [8.074, 7.434, 7.759], [4.642, 2.486, 6.333], [9.298, 1.867, 6.066], [9.106, 3.44, 5.628], [0.869, 8.152, 11.042], [2.879, 0.58, 6.24], [6.999, 8.888, 11.215], [5.597, 4.842, 12.25], [4.71, 0.629, 8.214], [7.489, 8.835, 5.645], [4.717, 3.705, 13.089], [4.408, 0.924, 6.624], [0.969, 4.911, 10.787], [0.028, 1.7, 11.605], [7.22, 0.104, 7.702], [7.736, 8.16, 15.991], [5.75, 8.758, 8.518], [9.016, 5.047, 7.74], [2.831, 7.26, 6.684], [3.353, 1.322, 12.97], [2.425, 10.253, 10.974], [1.318, 0.357, 6.62], [1.547, 7.996, 7.411], [1.447, 3.585, 10.062], [9.686, 6.595, 12.402], [5.435, 6.282, 12.966], [7.268, 7.373, 6.326], [4.265, 6.544, 7.007], [6.388, 8.835, 12.702], [5.257, 3.793, 7.019], [1.049, 0.831, 8.157], [5.797, 7.689, 13.76], [5.643, 7.14, 6.365], [7.098, 10.354, 6.09], [4.635, 2.291, 10.874], [3.768, 8.101, 10.597], [0.276, 7.023, 7.694], [2.255, 0.212, 12.528], [4.496, 8.19, 14.524], [0.175, 3.126, 9.141], [8.124, 0.929, 5.428], [9.822, 7.653, 11.221], [0.462, 4.828, 18.84], [0.486, 1.918, 24.141], [0.487, 7.173, 24.14], [5.74, 3.072, 24.563], [0.768, 8.234, 15.238], [7.592, 5.969, 20.412], [9.241, 8.323, 24.564], [9.238, 9.758, 23.036], [0.541, 0.807, 20.319], [9.298, 10.058, 20.914], [2.232, 8.321, 24.566], [7.486, 7.175, 24.144], [7.486, 0.669, 22.555], [3.986, 0.669, 22.553], [2.237, 4.507, 23.043], [5.737, 8.322, 24.572], [9.237, 5.881, 24.513], [5.764, 5.154, 20.892], [5.697, 1.901, 20.075], [3.772, 4.748, 18.826], [8.419, 4.877, 16.517], [2.31, 8.634, 19.149], [7.345, 0.849, 20.48], [2.528, 7.908, 17.277], [7.49, 3.395, 22.748], [3.987, 5.92, 22.558], [0.49, 5.912, 22.56], [9.272, 7.176, 20.721], [0.488, 3.386, 22.75], [3.986, 7.171, 24.144], [5.734, 0.631, 24.51], [2.236, 9.756, 23.034], [9.003, 1.996, 20.403], [0.487, 8.636, 22.741], [2.24, 5.879, 24.514], [5.738, 4.512, 23.038], [8.721, 9.353, 15.515], [4.062, 0.769, 20.426], [7.334, 4.082, 15.146], [5.736, 9.76, 23.04], [9.241, 4.51, 23.042], [0.489, 6.153, 20.455], [4.339, 7.639, 19.397], [9.26, 4.675, 20.918], [5.788, 8.945, 18.792], [5.72, 9.903, 20.884], [2.235, 3.068, 24.571], [0.416, 2.218, 18.752], [3.987, 3.394, 22.754], [2.238, 3.232, 17.001], [2.162, 4.718, 20.908], [3.914, 5.931, 20.383], [2.494, 1.99, 20.136], [9.236, 0.628, 24.508], [3.988, 8.643, 22.755], [0.486, 0.662, 22.556], [0.463, 7.461, 18.798], [7.928, 4.973, 18.634], [7.486, 5.921, 22.56], [1.238, 0.383, 15.859], [10.425, 10.081, 14.69], [9.237, 3.07, 24.568], [5.735, 5.88, 24.512], [3.98, 10.147, 18.712], [7.487, 1.925, 24.137], [2.157, 3.6, 18.919], [7.486, 8.643, 22.753], [2.236, 0.626, 24.506], [3.986, 1.921, 24.139], [9.354, 3.506, 19.188], [2.274, 10.024, 20.894], [2.2, 7.235, 20.61], [2.257, 6.053, 13.238], [5.276, 2.687, 17.075], [7.067, 7.355, 14.733], [10.285, 4.82, 15.895], [9.237, 4.806, 11.332], [9.151, 8.733, 19.203], [7.101, 7.631, 19.488], [7.438, 10.268, 18.847], [0.615, 6.752, 16.753], [6.492, 8.626, 16.94], [9.464, 1.43, 14.752], [0.589, 0.622, 12.696], [2.844, 9.159, 15.578], [8.851, 3.035, 17.291], [0.338, 2.413, 16.388], [0.646, 9.973, 18.903], [6.047, 1.487, 13.111], [7.812, 2.528, 13.766]]}, "structure_after_r2SCAN": {"cell_angstrom": [10.5, 10.5, 30.0], "elements": "O O O O O O Si O O O O Si O Si O O O O O O Si Si O O O Si O O Si Si O O Si O O O Si Si O O O Si O Si O Si O O O O O Si Si Si O O Si Si O Si O Si O Si O O O Si O O O Si O Hf Hf O O Hf O Hf Hf O O Hf O O Hf O O O O O Hf Hf Hf O O O O O O Hf O Hf O O O Hf O Hf O Hf Hf Hf O O Hf O O O O O O Hf O O O O O O O O Hf O O O Hf Hf O O Hf Hf O O Cs Cs O O Dy Dy O O Dy O O O Dy O Dy O O Dy", "tags": "011100101001001010101011100101000010110010110100011001110010010011011101122211221122222221111111222122221222111221111121211112221121122121222111111111111111111111", "positions_angstrom": [[5.513, 0.102, 5.741], [9.916, 0.935, 10.29], [2.192, 9.44, 13.547], [6.373, 7.499, 10.503], [1.048, 9.253, 6.505], [4.401, 6.578, 8.629], [4.358, 3.542, 9.891], [0.268, 1.223, 5.7], [9.528, 2.726, 12.207], [9.171, 1.807, 7.686], [7.974, 6.078, 5.572], [4.78, 2.083, 12.494], [6.774, 4.021, 6.55], [9.333, 6.546, 8.314], [1.48, 2.393, 11.189], [2.059, 8.61, 8.818], [8.678, 8.79, 11.182], [5.366, 3.629, 8.632], [9.38, 6.623, 9.916], [2.837, 3.448, 9.192], [5.041, 7.704, 9.587], [8.251, 4.642, 6.35], [4.702, 4.845, 10.829], [7.155, 4.349, 11.991], [8.886, 6.78, 16.666], [6.03, 10.327, 8.755], [4.247, 4.987, 6.587], [6.554, 10.222, 10.33], [10.263, 1.562, 8.839], [2.284, 8.728, 10.39], [8.074, 7.434, 7.759], [4.642, 2.486, 6.333], [9.298, 1.867, 6.066], [9.106, 3.44, 5.628], [0.878, 8.137, 11.035], [2.879, 0.58, 6.24], [7.023, 8.862, 11.197], [5.618, 4.797, 12.229], [4.71, 0.629, 8.214], [7.489, 8.835, 5.645], [4.768, 3.644, 13.068], [4.408, 0.924, 6.624], [0.965, 4.913, 10.778], [0.089, 1.674, 11.615], [7.22, 0.104, 7.702], [7.901, 7.917, 15.937], [5.75, 8.758, 8.518], [9.016, 5.047, 7.74], [2.831, 7.26, 6.684], [3.412, 1.273, 12.951], [2.471, 10.216, 10.976], [1.318, 0.357, 6.62], [1.547, 7.996, 7.411], [1.448, 3.59, 10.056], [9.686, 6.598, 12.403], [5.452, 6.238, 12.936], [7.268, 7.373, 6.326], [4.265, 6.544, 7.007], [6.448, 8.778, 12.69], [5.257, 3.793, 7.019], [1.049, 0.831, 8.157], [5.88, 7.615, 13.748], [5.643, 7.14, 6.365], [7.098, 10.354, 6.09], [4.658, 2.256, 10.846], [3.778, 8.067, 10.598], [0.276, 7.023, 7.694], [2.317, 0.153, 12.539], [4.604, 8.144, 14.528], [0.182, 3.12, 9.134], [8.124, 0.929, 5.428], [9.834, 7.635, 11.21], [0.664, 4.534, 18.802], [0.702, 1.62, 24.121], [0.702, 6.875, 24.119], [5.954, 2.773, 24.542], [0.947, 8.052, 15.253], [7.794, 5.691, 20.406], [9.456, 8.024, 24.544], [9.453, 9.46, 23.015], [0.743, 0.5, 20.296], [9.513, 9.773, 20.883], [2.447, 8.022, 24.545], [7.702, 6.876, 24.124], [7.701, 0.371, 22.534], [4.201, 0.37, 22.532], [2.452, 4.209, 23.022], [5.952, 8.024, 24.552], [9.452, 5.582, 24.493], [5.975, 4.858, 20.862], [5.883, 1.604, 20.055], [3.969, 4.459, 18.804], [8.625, 4.635, 16.509], [2.524, 8.328, 19.149], [7.535, 0.555, 20.462], [2.714, 7.638, 17.239], [7.705, 3.097, 22.728], [4.202, 5.622, 22.537], [0.705, 5.613, 22.54], [9.48, 6.895, 20.705], [0.704, 3.088, 22.73], [4.201, 6.873, 24.124], [5.949, 0.333, 24.489], [2.451, 9.458, 23.014], [9.163, 1.719, 20.368], [0.702, 8.337, 22.721], [2.455, 5.58, 24.494], [5.954, 4.213, 23.018], [8.874, 9.116, 15.457], [4.261, 0.466, 20.413], [7.51, 3.903, 15.119], [5.952, 9.461, 23.02], [9.456, 4.211, 23.021], [0.688, 5.856, 20.437], [4.532, 7.336, 19.374], [9.473, 4.39, 20.89], [5.985, 8.654, 18.784], [5.919, 9.602, 20.853], [2.45, 2.77, 24.55], [0.6, 1.939, 18.748], [4.202, 3.096, 22.733], [2.45, 2.917, 17.011], [2.365, 4.414, 20.877], [4.124, 5.628, 20.369], [2.692, 1.678, 20.123], [9.451, 0.33, 24.488], [4.203, 8.344, 22.735], [0.701, 0.364, 22.536], [0.659, 7.164, 18.771], [8.146, 4.73, 18.609], [7.701, 5.623, 22.54], [1.343, 0.186, 15.875], [10.565, 9.886, 14.671], [9.452, 2.772, 24.547], [5.95, 5.582, 24.492], [4.173, 9.846, 18.683], [7.702, 1.627, 24.117], [2.354, 3.303, 18.926], [7.701, 8.344, 22.733], [2.451, 0.328, 24.486], [4.201, 1.623, 24.118], [9.545, 3.229, 19.173], [2.486, 9.712, 20.866], [2.401, 6.931, 20.595], [2.337, 6.05, 13.191], [5.452, 2.583, 17.078], [7.174, 7.209, 14.648], [10.482, 4.564, 15.858], [9.237, 4.783, 11.386], [9.344, 8.44, 19.194], [7.297, 7.346, 19.483], [7.642, 9.972, 18.831], [0.819, 6.505, 16.731], [6.686, 8.339, 16.926], [9.573, 1.208, 14.727], [0.667, 0.577, 12.672], [2.948, 9.019, 15.642], [9.032, 2.785, 17.259], [0.519, 2.206, 16.392], [0.858, 9.68, 18.882], [6.113, 1.417, 13.044], [7.939, 2.317, 13.8]]}, "notes_on_the_results": {"known_limit": "Where our DFT code holds a lanthanide's 4f shell in the core, it uses pslibrary's PAW files with an added f projector. That projector was set by agreement with VASP, so a repeat in VASP isn't wholly independent. "}, "run_times": ["melt and quench of 2 cells with the learned potential PET-MAD, 64 runs (162 atoms): 1,912 to 5,877 s each on 4 vCPUs (AMD EPYC, Intel Xeon).", "r²SCAN relaxation in our DFT code, 126 runs (162 atoms): 134 to 1,678 s each on 16 vCPUs (AMD EPYC, Intel Xeon).", "HSE06 single point in our DFT code, 4 runs (162 atoms): 499 to 772 s each on 16 vCPUs (AMD EPYC)."]}